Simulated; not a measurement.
{"formula": "NiCuAl", "space_group": "Pnma", "property": "relaxed structure and formation energy", "method": {"name": "r²SCAN", "program": "dft", "known_error": "On alloys and other crystals with few anions or none in our tests, it missed measured formation enthalpies by 0.05 eV per atom and volumes by 1.5% on average. Its competing phases and elements may have used any of our builds. Put on one zero, their energies agreed within 0.13 meV per atom in nine of ten, but about one magnetic run in fifty ended in another state."}, "notes": ["A learned potential took the relaxation's first steps, and DFT finished it. No distortion of lower symmetry was looked for, except any that an order of spins or orbitals brings, so the crystal may be unstable against one.", "The hull is built from a list of measured and predicted phases of these elements, in the same method. Most of those were relaxed by a learned potential and then loosely by DFT, which in a few left the potential's cell as it was.", "In our tests the cohesive energies of 22 transition metals missed by 0.4 eV per atom on average, and a compound carries its elements' errors in proportion.", "The states at the Fermi level are averaged over about 0.1 eV.", "The formation energy is relative to ferromagnetic fcc Ni, fcc Cu and fcc Al."], "structure": {"cell": {"a": 4.633, "b": 4.038, "c": 7.535}, "sites": [["Ni", "4c", 0.1501, 0.25, 0.1757], ["Cu", "4c", 0.1526, 0.25, 0.5066], ["Al", "4c", 0.1526, 0.25, 0.8473]], "relaxed_in": "r²SCAN", "before_relaxation": {"source": "a calculated one from the Alexandria database", "space_group": "Pnma", "cell": {"a": 4.691, "b": 4.076, "c": 7.62}, "sites": [["Ni", "4c", 0.1489, 0.25, 0.1748], ["Cu", "4c", 0.1531, 0.25, 0.5069], ["Al", "4c", 0.1533, 0.25, 0.8468]]}}, "values": {"formation_energy_eV_per_atom": -0.369, "energy_above_hull_meV_per_atom": 82, "cohesive_energy_eV_per_atom": 4.42, "band_gap_eV": 0.0, "states_at_fermi_level_per_eV_per_atom": 0.31, "unenhanced_sommerfeld_coefficient_mJ_per_K2_per_mol_of_atoms": 0.73, "density_g_per_cm3": 7.03, "volume_Å3_per_atom": 11.75, "magnetic_order": "none", "dimensions_of_bonding": 3, "is_polar": false, "nearest_neighbours_Å": {"Ni–Al": 2.46, "Cu–Cu": 2.47}, "neighbours": {"Ni": "5 Al (2 at 2.46, 1 at 2.47 and 2 at 2.57 Å), 5 Cu at 2.49 to 2.70 Å and 2 Ni at 2.57 Å [anticuboctahedron]", "Cu": "2 Cu at 2.47 Å, 5 Ni at 2.49 to 2.70 Å and 5 Al (2 at 2.52, 2 at 2.56 and 1 at 2.57 Å) [anticuboctahedron]", "Al": "5 Ni (2 at 2.46, 1 at 2.47 and 2 at 2.57 Å), 5 Cu (2 at 2.52, 2 at 2.56 and 1 at 2.57 Å) and 2 Al at 2.74 Å [anticuboctahedron]"}, "lowest_mixture_of_other_formulas": [{"formula": "NiAl", "space_group": "Pm-3m", "share_of_atoms": 0.667, "formation_energy_eV_per_atom": -0.676, "structure_is_from": "the Materials Project"}, {"formula": "Cu", "share_of_atoms": 0.333}], "energy_above_that_mixture_meV_per_atom": 82}, "notes_on_the_results": {"notes": ["Another structure of this formula, one from Alexandria in space group Cmcm, lies 44 meV per atom below the crystal. That structure has a formation energy of −0.413 eV per atom and 11.7 Å³ per atom, and is listed with 6 atoms in its primitive cell. On its own mesh of k-points, that structure's gap is zero in r²SCAN.", "No lower state came from starting with parallel spins."]}, "run_times": {"relaxation_and_ground_state": ["The learned potential PET-OMat, first guess at the structure, which DFT may not use (12 atoms): 7 s on 4 vCPUs (Intel Xeon).", "r²SCAN single point, 5 runs (12 atoms): from 15 s (240 k-points, light settings) to 38 s (240 k-points, spin-polarised, light settings) on 4 vCPUs (Intel Xeon), summing to 2.5 min.", "r²SCAN relaxation (12 atoms, 252 k-points, 7 steps): 9 s on 16 vCPUs (Intel Xeon).", "r²SCAN single point with band energies (12 atoms, 320 k-points, bands at 272 k-points): 9 s on 16 vCPUs (AMD EPYC).", "Together these used 15 vCPU-minutes."]}}